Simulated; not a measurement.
{"formula": "Nb2VPt", "space_group": "P4_2/mmc", "property": "magnetic ground state among collinear orders", "method": {"name": "r²SCAN", "program": "dft", "known_error": "On metals of V to Ni other than oxides and halides in our tests, it told rightly whether a magnet has a net moment or is an antiferromagnet in 82 of 96, made strong magnets' net moments 14% too large on average, and gave moments to 13 of 22 that have no magnetic order. Its competing phases and elements may have used any of our builds. Put on one zero, their energies agreed within 0.13 meV per atom in nine of ten, but about one magnetic run in fifty ended in another state."}, "notes": ["The moments are spins alone, and a site's is that within a sphere whose radius is about 0.4 of its atom's shortest bond.", "The values with spin–orbit coupling rest on a further run, with no atom moved and the spins started along c. All the others leave it out.", "Plain r²SCAN's moments in the antiferromagnetic metals that we tested were about right where the measured ones are large, but 1 to 2 μB too high where those are about 2 μB or less. Plain r²SCAN also gives moments, small or large, to many metals that have no magnetic order."], "caution": "Some of these results are doubtful; see the notes after them.", "structure": {"cell": {"a": 5.089, "c": 5.068}, "sites": [["Nb", "4j", 0.2506, 0, 0], ["V", "2f", 0.5, 0.5, 0.25], ["Pt", "2c", 0, 0.5, 0]], "relaxed_in": "r²SCAN", "starting_structure": "a calculated one from the Open Quantum Materials Database"}, "values": {"magnetic_order": "antiferromagnetic", "kind_of_order_is_decided_in_this_method": true, "net_moment_μB_per_formula_unit": 0.0, "site_moments_μB": {"V": [1.55, -1.55]}, "with_spin_orbit": {"sizes_of_spin_moments_μB": {"V": 1.54}}, "without_it_on_the_same_k_points": {"sizes_of_spin_moments_μB": {"V": 1.55}}, "list_of_orders": [{"order": "the ground state's order (spins opposed in all of the V–V pairs at 2.52 Å and none at 5.08 Å)", "energy_meV_per_magnetic_atom": -104}, {"order": "spins opposed in all of the V–V pairs at 2.52 Å and half at 5.08 Å", "energy_meV_per_magnetic_atom": -74}, {"order": "spins opposed in all of the V–V pairs at 2.52 Å and all at 5.08 Å", "energy_meV_per_magnetic_atom": -73}, {"order": "spins opposed in half of the V–V pairs at 2.52 Å and all at 5.08 Å", "energy_meV_per_magnetic_atom": -28}, {"order": "parallel spins (0.8 μB on V)", "energy_meV_per_magnetic_atom": 0}]}, "ground_state": {"method": "r²SCAN", "program": "dft", "energy_above_hull_meV_per_atom": 24}, "notes_on_the_results": {"notes": ["By their coarse meshes of k-points, the list's energies can be several meV off.", "Spins are opposed in all of the V–V pairs at 2.53 Å. The spins form alternating (001) layers, 2.5 Å apart.", "This is the lowest state found from 12 collinear starts. The list's distances and energies, per V, are from rougher runs with fewer k-points, on the structure relaxed from parallel spins. With the two compared states relaxed and with the full k-points, this state lies 110 meV per V below parallel spins. The list leaves out further states, from −27 up."]}}